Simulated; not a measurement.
{"formula": "C12H9NO3S2", "space_group": "P-1", "property": "Bader charges", "method": {"name": "r²SCAN+rVV10, with Bader's analysis of the density", "program": "our DFT code", "known_error": "In our tests on over 100 crystals, our DFT code's and VASP's mean charges of an element differed by 0.01 e in the median, and by about 0.3 e at most, in perchlorates, where our DFT code's match a calculation with all the electrons."}, "notes": ["Sites are numbered by element in the order of the structure's list, and are given only where an element's atoms differ by 0.05 e or more.", "A Bader charge is not an oxidation state: in a salt it's usually smaller, and in an alloy it also counts how the atoms share the space.", "Our own script averages the atoms' charges, and gives any maximum of the density on a bond between two like atoms of a non-metal or metalloid to those atoms.", "The remaining notes are on the crystal's structure and ground state.", "In a crystal of molecules, the gap in r²SCAN+rVV10 was typically 35 to 45% narrower than by G₀W₀ in our tests."], "values": {"mean_charges_e": {"C": 0.28, "H": 0.08, "O": -1.15, "N": -1.29, "S": 0.3}, "charges_of_unlike_sites_e": {"C1": 0.58, "C2": -0.24, "C3": 0.59, "C4": -0.14, "C5": 0.46, "C6": 0.43, "C7": -0.15, "C8": 0.15, "C9": 0.91, "C10": -0.23, "C11": 0.62, "C12": 0.43, "H1": 0.04, "H2": 0.14, "H3": 0.07, "H4": 0.1, "H5": 0.08, "H6": 0.05, "H7": 0.06, "H8": 0.13, "H9": 0.08}, "mean_basin_volumes_Å3": {"C": 9.0, "H": 6.2, "O": 13.7, "N": 22.4, "S": 23.7}}, "structure": {"cell": {"a": 7.349, "b": 7.839, "c": 10.159, "alpha": 81.2, "beta": 72.7, "gamma": 87.57}, "sites": [["C", "2i", -0.0065, 0.3263, 0.2743], ["C", "2i", 0.0323, 0.9624, 0.745], ["C", "2i", 0.0854, 0.8383, 0.66], ["C", "2i", 0.1113, 0.326, 0.1393], ["C", "2i", 0.188, 0.7287, 0.4524], ["C", "2i", 0.2034, 0.556, 0.5362], ["C", "2i", 0.2112, 0.4682, 0.0441], ["C", "2i", 0.3164, 0.4733, 0.9042], ["C", "2i", 0.3417, 0.3357, 0.8271], ["C", "2i", 0.3549, 0.759, 0.9303], ["C", "2i", 0.3976, 0.6397, 0.8407], ["C", "2i", 0.4279, 0.1693, 0.3543], ["H", "2i", 0.0519, 0.7401, 0.4285], ["H", "2i", 0.0797, 0.0947, 0.7249], ["H", "2i", 0.1947, 0.4521, 0.4786], ["H", "2i", 0.3047, 0.7474, 0.3561], ["H", "2i", 0.336, 0.5464, 0.5645], ["H", "2i", 0.3203, 0.1352, 0.3082], ["H", "2i", 0.365, 0.1732, 0.465], ["H", "2i", 0.3926, 0.894, 0.9095], ["H", "2i", 0.457, 0.925, 0.6611], ["O", "2i", 0.0452, 0.5305, 0.6634], ["O", "2i", 0.2029, 0.8658, 0.5278], ["O", "2i", 0.5002, 0.6601, 0.7058], ["N", "2i", 0.3669, 0.2264, 0.7583], ["S", "2i", 0.1174, 0.1191, 0.096], ["S", "2i", 0.2155, 0.6694, 0.0924]], "relaxed_in": "r²SCAN+rVV10", "starting_structure": "a measured one from the Crystallography Open Database"}, "ground_state": {"method": "r²SCAN+rVV10", "program": "our DFT code", "energy_above_hull_meV_per_atom": 326, "magnetic_order": "none"}, "notes_on_the_results": {"notes": ["The remaining notes are on the crystal's structure and ground state.", "Its volume ends 7% smaller than in the measured structure from which it began. The calculation leaves out thermal and zero-point expansion."]}, "run_times": {"this_property": ["Our DFT code, r²SCAN+rVV10 single point with Bader charges (54 atoms, 75 k-points): 43 s on 16 vCPUs (AMD EPYC)."]}}